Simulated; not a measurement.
{"formula": "Pb2(CO3)F2", "space_group": "Pbcn", "property": "refractive index and optical absorption", "method": {"name": "r²SCAN by independent particles, moved to HSE06's gap, without excitons, local fields, phonons or spin–orbit coupling", "program": "dft", "known_error": "In our tests on 54 crystals with direct gaps over 1.2 eV, it missed the refractive index measured below the gap by 3% on average, while Abbe numbers were about a quarter too high, and absorption near the edge was often only half the measured."}, "notes": ["Local fields, which are strong in a molecule or a molecular ion, would lower the index most along its bonds, and can halve the birefringence, though they hardly changed a carbonate's. If p, d or f levels of Pb form a band edge, spin–orbit coupling mixes them, which can brighten a weak or forbidden transition, though not one that parity forbids, and can shrink the spread between polarisations.", "The onsets share the error of HSE06's gap. In our tests on ten halides of Tl or Pb, HSE06 without spin–orbit coupling missed the measured gap by 0.3 eV on average, either way.", "In our tests on five halides of Tl or Pb, HSE06's gap with the coupling was 0.4 to 1.0 eV narrower than the measured one.", "The remaining notes are on the crystal's structure and ground state.", "The gap in r²SCAN is typically 20 to 30% too narrow, by our tests.", "With spin–orbit coupling a gap in r²SCAN is usually too narrow, so it needn't be nearer the real one than the gap without."], "caution": "Some of these results are doubtful; see the notes after them.", "structure": {"cell": {"a": 8.074, "b": 8.341, "c": 6.83}, "sites": [["Pb", "8d", 0.1841, 0.1581, 0.0522], ["C", "4c", 0, 0.5188, 0.25], ["O", "4c", 0, 0.6731, 0.25], ["O", "8d", 0.1302, 0.4417, 0.1943], ["F", "8d", 0.1124, 0.1123, 0.3988]], "relaxed_in": "r²SCAN", "starting_structure": "a calculated one from the Materials Project"}, "values": {"refractive_index_at_long_wavelengths": 1.92, "electronic_permittivity": 3.67, "refractive_index_at_589_nm": 1.96, "refractive_index_at_589_nm_by_polarisation": {"along a": 1.99, "along b": 1.99, "along c": 1.88}, "birefringence_at_long_wavelengths": 0.106, "birefringence_at_589_nm": 0.114, "abbe_number": 33, "onset_of_direct_absorption_at_1_per_μm_eV": 5.18, "onset_above_band_gap_eV": 0.27, "onset_of_direct_absorption_at_10_per_μm_eV": 5.64, "direct_absorption_at_589_nm_per_μm": 0, "efficiency_of_an_ideal_solar_cell_0.5_μm_thick_by_direct_absorption_percent": 0.0}, "ground_state": {"method": "r²SCAN", "program": "dft", "energy_above_hull_meV_per_atom": 0, "magnetic_order": "none"}, "notes_on_the_results": {"notes": ["Every transition is moved up by 0.90 eV, which makes the least direct gap 4.97 eV, as in HSE06. The band gap in HSE06 is 4.91 eV, and without phonons nothing is absorbed between the two.", "The transition across r²SCAN's least direct gap, at Γ, is weak: its Kane energy 2|p|²/m is 0.08 eV, as a mean over polarisations (0.00 along a, 0.00 along b and 0.24 along c). The first transition at that point whose mean Kane energy is 1 eV or more lies 0.34 eV higher.", "Some polarisation reaches 1 per μm at 5.15 eV, and at 5.28 eV all of them do, a spread of 0.13 eV. By axis, it is first reached at 5.28 eV along a, 5.15 eV along b and 5.22 eV along c.", "Up to 12 eV, the mean ε₂, smoothed by 0.1 eV, has peaks of 4.4 at 6.4 eV and 6.3 at 8.7 eV.", "Spin–orbit coupling, which is left out, narrows the least direct gap by 0.39 eV, and may move the onsets by as much."]}, "run_times": {"this_property": ["HSE06 single point with band energies (32 atoms, 3×3×3 k-mesh, bands at 8 k-points): 47 s on 16 vCPUs (AMD EPYC).", "r²SCAN single point with independent-particle optics, 2 runs (32 atoms, 36 k-points): 34 s (1 k-point for the optics, 56 empty bands) and 13 min (98 empty bands, k·p interpolation between the k-points) on 4 vCPUs (AMD EPYC).", "Together these used 66 vCPU-minutes."]}}